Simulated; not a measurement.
{"formula": "HfMn5", "space_group": "F-43m", "property": "relaxed structure and formation energy", "method": {"name": "r²SCAN", "program": "dft", "known_error": "On magnetic metals in our tests, it missed measured formation enthalpies by 0.08 eV per atom and volumes by 2% on average. Its competing phases and elements may have used any of our builds. Put on one zero, their energies agreed within 0.13 meV per atom in nine of ten, but about one magnetic run in fifty ended in another state."}, "notes": ["A learned potential took the relaxation's first steps, and DFT finished it. No distortion of lower symmetry was looked for, except any that an order of spins or orbitals brings, so the crystal may be unstable against one.", "The values with spin–orbit coupling rest on a further run, with no atom moved and the spins started along c. All the others leave it out.", "The hull is built from a list of measured and predicted phases of these elements, in the same method. Most of those were relaxed by a learned potential and then loosely by DFT, which in a few left the potential's cell as it was.", "In our tests the cohesive energies of 22 transition metals missed by 0.4 eV per atom on average, and a compound carries its elements' errors in proportion.", "The states at the Fermi level are averaged over about 0.1 eV.", "A label such as Mn1 counts that element's sites, in the structure's order.", "The formation energy is relative to hcp Hf and antiferromagnetic δ-Mn (lower in r²SCAN than its usual form).", "Our list of phases has no other structure of this formula, so none was compared.", "r²SCAN can give a metal moments that are too large, or that the real one lacks, and can choose the wrong order.", "r²SCAN's large moments on Mn made several metals' volumes over 5% too large in our tests."], "caution": "Some of these results are doubtful; see the notes after them.", "structure": {"cell": {"a": 7.019}, "sites": [["Hf", "4a", 0, 0, 0], ["Mn", "4c", 0.25, 0.25, 0.25], ["Mn", "16e", 0.6239, 0.6239, 0.6239]], "relaxed_in": "r²SCAN", "before_relaxation": {"source": "a calculated one from the Alexandria database", "space_group": "F-43m", "cell": {"a": 6.772}, "sites": [["Hf", "4a", 0, 0, 0], ["Mn", "4c", 0.25, 0.25, 0.25], ["Mn", "16e", 0.6236, 0.6236, 0.6236]]}}, "values": {"formation_energy_eV_per_atom": -0.009, "energy_above_hull_meV_per_atom": 86, "cohesive_energy_eV_per_atom": 3.76, "band_gap_eV": 0.0, "states_at_fermi_level_per_eV_per_atom": 0.67, "unenhanced_sommerfeld_coefficient_mJ_per_K2_per_mol_of_atoms": 1.57, "density_g_per_cm3": 8.71, "volume_Å3_per_atom": 14.41, "magnetic_order": "antiferromagnetic", "kind_of_order_is_decided_in_this_method": false, "net_moment_μB_per_formula_unit": 0.0, "formation_energy_with_spin_orbit_eV_per_atom": -0.011, "band_gap_with_spin_orbit_eV": 0.0, "states_at_fermi_level_with_spin_orbit_per_eV_per_atom": 0.67, "dimensions_of_bonding": 3, "is_polar": false, "nearest_neighbours_Å": {"Mn–Mn": 2.46, "Hf–Mn": 2.91}, "neighbours": {"Hf": "16 Mn (12 at 2.91 and 4 at 3.04 Å)", "Mn1": "12 Mn at 2.91 Å and 4 Hf at 3.04 Å", "Mn2": "9 Mn (3 at 2.46, 3 at 2.50 and 3 at 2.91 Å) and 3 Hf at 2.91 Å [icosahedron]"}, "lowest_mixture_of_other_formulas": [{"formula": "HfMn2", "space_group": "P6_3/mmc", "share_of_atoms": 0.5, "formation_energy_eV_per_atom": -0.192, "structure_is_from": "the Materials Project"}, {"formula": "Mn", "share_of_atoms": 0.5}], "energy_above_that_mixture_meV_per_atom": 86}, "notes_on_the_results": {"notes": ["The relaxed crystal is itself among the listed phases, one built by analogy.", "The magnetic order is undecided, since the lowest states are too close to rank with confidence.", "In its magnetic order, a distortion strains the crystal by up to 2.1% and shifts atoms by up to 0.02 Å, which is averaged out in the structure that is given."]}, "run_times": {"relaxation_and_ground_state": ["The learned potential PET-OMat, first guess at the structure, which DFT may not use (6 atoms): 9 s on 4 vCPUs (AMD EPYC).", "r²SCAN single point, 24 runs (spin-polarised): from 7 s (6 atoms, 5×5×5 k-mesh) to 88 s (6 atoms, 10×10×10 k-mesh) on 4 vCPUs (Intel Xeon), summing to 13 min.", "r²SCAN single point, 4 runs (12 atoms, spin-polarised): from 34 s (256 k-points, light settings) to 46 s (500 k-points) on 16 vCPUs (Intel Xeon), summing to 2.7 min.", "r²SCAN relaxation, 2 runs (6 atoms, spin-polarised): 22 s (432 k-points, 8 steps) and 33 s (8×8×8 k-mesh, 7 steps) on 4 vCPUs (Intel Xeon).", "r²SCAN relaxation, 6 runs (spin-polarised): from 14 s (6 atoms, 432 k-points, 3 steps) to 61 s (12 atoms, 256 k-points, 8 steps) on 16 vCPUs, summing to 3.3 min.", "r²SCAN single point, 2 runs (6 atoms, 8×8×8 k-mesh, spin-polarised, light settings): 26 to 44 s each on 4 vCPUs (Intel Xeon).", "r²SCAN single point with band energies (12 atoms, 500 k-points, bands at 144 k-points, spin-polarised): 79 s on 16 vCPUs (Intel Xeon).", "r²SCAN single point with density of states (12 atoms, 108 k-points, 864-point k-mesh for the density of states, spin-polarised): 25 s on 16 vCPUs (Intel Xeon).", "r²SCAN+SOC single point with density of states (12 atoms, 108 k-points, 864-point k-mesh for the density of states): 32 s on 16 vCPUs (Intel Xeon).", "Together these used 3.2 vCPU-hours."]}}